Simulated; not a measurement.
{"formula": "PdSe2O5", "space_group": "C2/c", "property": "Seebeck coefficient against doping and temperature", "of": {"carriers": "electrons"}, "method": {"name": "Boltzmann equation at a constant relaxation time, on HSE06's bands with spin–orbit coupling, as our own script fitted them to its levels and r²SCAN's", "program": "The DFT code and BoltzTraP2 26.3.1"}, "notes": ["BoltzTraP2 interpolated the bands from 239 k-points that symmetry leaves distinct, and misses further points near the edges by about 1 meV.", "Each mass is that of one parabolic band with as many electrons and the same conductivity or Seebeck coefficient.", "While one sign of carrier conducts, the coefficient depends on how the relaxation time changes with energy, and not on its length. The second set of values has scattering in proportion to the density of states, which in doped crystals missed measurements by more, nearly always falling short, and sometimes had the wrong sign.", "The highest power factor is sought among the dopings of 10¹⁷ to 10²¹ per cm³ that give the coefficient the carriers' own sign, and leave the Fermi level within 0.5 eV of the gap.", "Doping only moves the Fermi level in the static crystal's bands, which is crude at 10²¹ per cm³. Phonon drag and polarons are left out, and whether the crystal can be so doped or so heated isn't calculated.", "The remaining notes are on the crystal's structure and ground state.", "In our tests on compounds of Rh, Ir, Pd, Pt or Au with oxygen or a halogen, the gap in r²SCAN+rVV10 was typically 30 to 50% narrower than HSE06's, which may itself be too wide."], "caution": "Some of these results are doubtful; see the notes after them.", "values": {"net_doping_per_cm3": [1e+18, 1e+19, 1e+20, 1e+21], "seebeck_coefficient_microvolt_per_K": {"300 K": [-653, -454, -256, -72], "600 K": [-711, -513, -314, -119], "900 K": [-740, -542, -343, -144]}, "seebeck_coefficient_with_scattering_by_density_of_states_microvolt_per_K": {"300 K": [-644, -446, -249, -66], "600 K": [-701, -502, -304, -106], "900 K": [-727, -529, -330, -128]}, "seebeck_coefficient_by_axis_microvolt_per_K": {"best conducting": {"300 K": [-650, -452, -253, -67], "600 K": [-705, -506, -308, -125], "900 K": [-747, -549, -350, -151]}, "second": {"300 K": [-655, -457, -259, -76], "600 K": [-716, -518, -320, -110], "900 K": [-731, -532, -334, -132]}, "third": {"300 K": [-651, -453, -260, -103], "600 K": [-760, -562, -366, -188], "900 K": [-828, -631, -433, -242]}}, "conductivity_over_relaxation_time_1e18_per_ohm_m_s": {"300 K": [0.013, 0.13, 1.3, 12], "600 K": [0.012, 0.12, 1.2, 12], "900 K": [0.011, 0.11, 1.1, 11]}, "conductivity_over_relaxation_time_by_axis_1e18_per_ohm_m_s": {"best conducting": {"300 K": [0.02, 0.2, 2.0, 18], "600 K": [0.019, 0.19, 1.8, 18], "900 K": [0.017, 0.17, 1.7, 17]}, "second": {"300 K": [0.018, 0.18, 1.8, 18], "600 K": [0.018, 0.18, 1.8, 17], "900 K": [0.017, 0.17, 1.6, 15]}, "third": {"300 K": [0.00033, 0.0033, 0.032, 0.36], "600 K": [0.00037, 0.0037, 0.038, 0.45], "900 K": [0.00048, 0.0048, 0.049, 0.58]}}, "fermi_level_above_the_conduction_band_bottom_eV": {"300 K": [-0.14, -0.08, -0.02, 0.1], "600 K": [-0.32, -0.2, -0.08, 0.08], "900 K": [-0.52, -0.34, -0.16, 0.06]}, "conductivity_mass_in_electron_masses": {"300 K": [2.2, 2.2, 2.2, 2.3], "600 K": [2.3, 2.3, 2.3, 2.4], "900 K": [2.5, 2.5, 2.5, 2.6]}, "seebeck_mass_in_electron_masses": {"300 K": [3.4, 3.4, 3.3, 2.5], "600 K": [2.7, 2.7, 2.6, 2.2], "900 K": [2.3, 2.3, 2.2, 1.9]}, "highest_power_factor_over_relaxation_time_1e10_W_per_m_K2_s": {"300 K": 10, "600 K": 19, "900 K": 23}, "doping_at_that_power_factor_per_cm3": {"300 K": 3e+20, "600 K": 5e+20, "900 K": 6e+20}, "seebeck_coefficient_at_that_power_factor_microvolt_per_K": {"300 K": -168, "600 K": -173, "900 K": -184}, "gap_of_these_bands_eV": 2.84}, "structure": {"cell": {"a": 12.172, "b": 5.598, "c": 7.065, "beta": 107.59}, "sites": [["Pd", "4a", 0, 0, 0], ["Se", "8f", 0.1397, 0.4115, 0.3208], ["O", "4e", 0, 0.5509, 0.25], ["O", "8f", 0.1296, 0.2299, 0.1266], ["O", "8f", 0.1292, 0.2314, 0.5076]], "relaxed_in": "r²SCAN+rVV10", "starting_structure": "a measured one from the Crystallography Open Database"}, "ground_state": {"method": "r²SCAN+rVV10", "program": "dft", "energy_above_hull_meV_per_atom": 0, "magnetic_order": "none"}, "notes_on_the_results": {"notes": ["The bands are r²SCAN's, corrected by a fit to HSE06's own levels at 40 k-points. Near the edges the fit misses a point that is left out of it by about 2 meV, on average.", "The bands have a gap of 2.84 eV, against a gap of 1.23 eV in r²SCAN with spin–orbit coupling.", "Within 0.3 eV of their bottom, the conduction bands have minima at the zone-boundary point k = (0.5, 0.5, 0) (one valley). Here k is in the reciprocal axes of the conventional cell. Valleys with a barrier of under 15 meV between them count as one.", "The values without an axis are for grains of all orientations side by side. In so low a symmetry the axes are the conductivity's principal ones, which are found anew at each doping and temperature. It can conduct under 5% as well along the third as it does at best, so the coefficient there is of little use."], "on_the_method": {"known_error": "In our only tests with gaps over 1 eV in r²SCAN, on three oxides and TiCoSb, whose gaps reach 2.2 eV, it fell short of all 14 measured coefficients, typically by a third."}}, "run_times": {"this_property": ["r²SCAN single point, 2 runs (16 atoms): 14 s (48 k-points) and 14 s (200 k-points) on 4 vCPUs.", "r²SCAN single point with band energies (16 atoms, 48 k-points, bands at 88 k-points): 10 s on 16 vCPUs (AMD EPYC).", "r²SCAN single point with band energies (16 atoms, 48 k-points, bands at 26 k-points): 13 s on 4 vCPUs (Intel Xeon 6975P-C).", "r²SCAN+SOC single point with band energies, 6 runs (16 atoms, 48 k-points): from 13 s (bands at 10 k-points) to 41 s (bands at 67 k-points) on 16 vCPUs (AMD EPYC), summing to 2.9 min.", "Gaussian-process model of a hybrid's correction to the bands, 3 runs: 1 to 2 s each on 4 vCPUs (AMD EPYC), summing to 5 s.", "HSE06+SOC single point with band energies, 4 runs (16 atoms, 3×3×3 k-mesh, light settings): from 71 s (bands at 6 k-points) to 90 s (bands at 9 k-points) on 32 vCPUs (AMD EPYC), summing to 5.5 min.", "BoltzTraP2, band interpolation and Boltzmann transport (16 atoms, 9 bands, 239 irreducible k-points): 4 s on 4 vCPUs (AMD EPYC).", "BoltzTraP2, band interpolation and search for valleys (16 atoms, 9 bands, 239 irreducible k-points): 2 s on 4 vCPUs (AMD EPYC).", "Together these used 3.8 vCPU-hours."]}}